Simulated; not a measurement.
{"formula": "CuC2O2N2H10Cl2", "space_group": "P-1", "property": "shifts of the vibrations at Γ with pressure", "method": {"name": "harmonic modes at Γ, from force constants by displacements in r²SCAN+rVV10, in cells with 2% less and more volume, with the shape and atoms relaxed, in the same magnetic order", "program": "The DFT code, with our own scripts for the modes and their slopes", "known_error": "We haven't tested a magnet's slopes against measurement, but in 14 insulators without moments, half of 62 measured slopes, all under 10 cm⁻¹ per GPa, were met within 0.4."}, "notes": ["A Grüneisen parameter is −d ln ν/d ln V, and a slope is that times the frequency over the bulk modulus, both at zero pressure and 0 K.", "In our tests, two codes' Grüneisen parameters differed by up to 0.15 for lines above 170 cm⁻¹, and mostly by up to 0.4 for those from 90 to 150, and none under 90 was compared. For a line near 90 cm⁻¹ that pressure softens fast, they were −5.9 and −4.4.", "Polar modes are taken at their transverse frequencies.", "The cell's angles change too, so the axes' changes needn't add up to the volume's.", "The remaining notes are on the crystal's structure and ground state.", "Without a U, the gap in r²SCAN+rVV10 of a compound with moments on an open d shell can be several times too narrow.", "r²SCAN+rVV10 can choose the wrong magnetic order, or give one to a crystal that really has none."], "values": {"highest_mode_slope_cm-1_per_GPa": -3.4, "highest_mode_gruneisen_parameter": -0.02, "least_gruneisen_parameter_of_modes_from_50_cm-1": -0.04, "modes": [{"frequency_cm-1": 88, "symmetry": "Ag", "allowed_in": "Raman", "gruneisen_parameter": 1.9, "slope_cm-1_per_GPa": 7.9, "kinetic_energy_and_motion": "Cl 34%, O 26%, C 20%; shifts CH₅ON groups"}, {"frequency_cm-1": 89, "symmetry": "Au", "allowed_in": "infrared", "gruneisen_parameter": 0.8, "slope_cm-1_per_GPa": 3.5, "kinetic_energy_and_motion": "Cu 56%, C 22%"}, {"frequency_cm-1": 93, "symmetry": "Au", "allowed_in": "infrared", "gruneisen_parameter": 2.1, "slope_cm-1_per_GPa": 9.0, "kinetic_energy_and_motion": "Cl 45%, C 19%, Cu 16%"}, {"frequency_cm-1": 104, "symmetry": "Ag", "allowed_in": "Raman", "gruneisen_parameter": 1.8, "slope_cm-1_per_GPa": 8.8, "kinetic_energy_and_motion": "Cl 59%"}, {"frequency_cm-1": 114, "symmetry": "Ag", "allowed_in": "Raman", "gruneisen_parameter": 1.2, "slope_cm-1_per_GPa": 6.6, "kinetic_energy_and_motion": "Cl 55%, O 31%"}, {"frequency_cm-1": 121, "symmetry": "Au", "allowed_in": "infrared", "gruneisen_parameter": 1.4, "slope_cm-1_per_GPa": 8.0, "kinetic_energy_and_motion": "C 29%, Cl 25%, O 24%"}, {"frequency_cm-1": 152, "symmetry": "Ag", "allowed_in": "Raman", "gruneisen_parameter": 1.3, "slope_cm-1_per_GPa": 9.5, "kinetic_energy_and_motion": "H 42%, N 30%; turns CH₅ON groups"}, {"frequency_cm-1": 159, "symmetry": "Au", "allowed_in": "infrared", "gruneisen_parameter": 0.6, "slope_cm-1_per_GPa": 4.1, "kinetic_energy_and_motion": "Cl 54%"}, {"frequency_cm-1": 163, "symmetry": "Ag", "allowed_in": "Raman", "gruneisen_parameter": 1.4, "slope_cm-1_per_GPa": 10.8, "kinetic_energy_and_motion": "Cl 29%, C 26%, H 17%"}, {"frequency_cm-1": 182, "symmetry": "Au", "allowed_in": "infrared", "gruneisen_parameter": 1.39, "slope_cm-1_per_GPa": 11.8, "kinetic_energy_and_motion": "N 36%, H 26%, Cl 15%; turns CH₅ON groups"}, {"frequency_cm-1": 186, "symmetry": "Ag", "allowed_in": "Raman", "gruneisen_parameter": 0.97, "slope_cm-1_per_GPa": 8.4, "kinetic_energy_and_motion": "Cl 50%, O 20%"}, {"frequency_cm-1": 203, "symmetry": "Au", "allowed_in": "infrared", "gruneisen_parameter": 2.06, "slope_cm-1_per_GPa": 19.6, "kinetic_energy_and_motion": "H 50%, O 25%, C 16%; turns CH₅ON groups"}, {"frequency_cm-1": 218, "symmetry": "Ag", "allowed_in": "Raman", "gruneisen_parameter": 1.69, "slope_cm-1_per_GPa": 17.2, "kinetic_energy_and_motion": "C 44%, H 37%; turns CH₅ON groups"}, {"frequency_cm-1": 242, "symmetry": "Ag", "allowed_in": "Raman", "gruneisen_parameter": 0.45, "slope_cm-1_per_GPa": 5.1, "kinetic_energy_and_motion": "Cl 50%, O 17%"}, {"frequency_cm-1": 253, "symmetry": "Au", "allowed_in": "infrared", "gruneisen_parameter": 0.48, "slope_cm-1_per_GPa": 5.7, "kinetic_energy_and_motion": "O 28%, N 22%, Cu 19%"}, {"frequency_cm-1": 274, "symmetry": "Ag", "allowed_in": "Raman", "gruneisen_parameter": 0.57, "slope_cm-1_per_GPa": 7.4, "kinetic_energy_and_motion": "H 31%, N 21%, O 20%"}, {"frequency_cm-1": 277, "symmetry": "Au", "allowed_in": "infrared", "gruneisen_parameter": -0.03, "slope_cm-1_per_GPa": -0.3, "kinetic_energy_and_motion": "Cu 54%, Cl 44%"}, {"frequency_cm-1": 298, "symmetry": "Au", "allowed_in": "infrared", "gruneisen_parameter": 0.31, "slope_cm-1_per_GPa": 4.4, "kinetic_energy_and_motion": "H 77%, O 17%; bends CH₅ON groups"}, {"frequency_cm-1": 304, "symmetry": "Ag", "allowed_in": "Raman", "gruneisen_parameter": 0.58, "slope_cm-1_per_GPa": 8.2, "kinetic_energy_and_motion": "H 60%, O 17%, N 15%; bends CH₅ON groups"}, {"frequency_cm-1": 332, "symmetry": "Au", "allowed_in": "infrared", "gruneisen_parameter": 0.6, "slope_cm-1_per_GPa": 9.3, "kinetic_energy_and_motion": "Cu 28%, C 22%, H 19%"}, {"frequency_cm-1": 577, "symmetry": "Ag", "allowed_in": "Raman", "gruneisen_parameter": 0.27, "slope_cm-1_per_GPa": 7.2, "kinetic_energy_and_motion": "N 49%, H 28%; bends CH₅ON groups"}, {"frequency_cm-1": 596, "symmetry": "Au", "allowed_in": "infrared", "gruneisen_parameter": 0.28, "slope_cm-1_per_GPa": 7.7, "kinetic_energy_and_motion": "N 50%, H 27%; bends CH₅ON groups"}, {"frequency_cm-1": 649, "symmetry": "Ag", "allowed_in": "Raman", "gruneisen_parameter": 0.16, "slope_cm-1_per_GPa": 4.7, "kinetic_energy_and_motion": "H 77%, N 21%; bends CH₅ON groups"}, {"frequency_cm-1": 684, "symmetry": "Au", "allowed_in": "infrared", "gruneisen_parameter": 0.15, "slope_cm-1_per_GPa": 4.8, "kinetic_energy_and_motion": "H 74%, N 23%; bends CH₅ON groups"}, {"frequency_cm-1": 898, "symmetry": "Ag", "allowed_in": "Raman", "gruneisen_parameter": 0.09, "slope_cm-1_per_GPa": 3.9, "kinetic_energy_and_motion": "N 44%, O 29%, C 17%; stretches N–O"}, {"frequency_cm-1": 902, "symmetry": "Au", "allowed_in": "infrared", "gruneisen_parameter": 0.1, "slope_cm-1_per_GPa": 4.1, "kinetic_energy_and_motion": "N 44%, O 29%, C 16%"}, {"frequency_cm-1": 1008, "symmetry": "Au", "allowed_in": "infrared", "gruneisen_parameter": 0.04, "slope_cm-1_per_GPa": 1.8, "kinetic_energy_and_motion": "O 53%, C 29%; stretches C–O"}, {"frequency_cm-1": 1015, "symmetry": "Ag", "allowed_in": "Raman", "gruneisen_parameter": 0.05, "slope_cm-1_per_GPa": 2.4, "kinetic_energy_and_motion": "O 52%, C 30%"}, {"frequency_cm-1": 1177, "symmetry": "Ag", "allowed_in": "Raman", "gruneisen_parameter": 0.07, "slope_cm-1_per_GPa": 3.8, "kinetic_energy_and_motion": "H 80%, C 16%; bends CH₅ON groups"}, {"frequency_cm-1": 1188, "symmetry": "Au", "allowed_in": "infrared", "gruneisen_parameter": 0.04, "slope_cm-1_per_GPa": 2.3, "kinetic_energy_and_motion": "H 73%, C 20%; bends CH₅ON groups"}, {"frequency_cm-1": 1197, "symmetry": "Ag", "allowed_in": "Raman", "gruneisen_parameter": 0.07, "slope_cm-1_per_GPa": 3.7, "kinetic_energy_and_motion": "H 71%, C 21%; bends CH₅ON groups"}, {"frequency_cm-1": 1200, "symmetry": "Au", "allowed_in": "infrared", "gruneisen_parameter": 0.13, "slope_cm-1_per_GPa": 7.5, "kinetic_energy_and_motion": "H 80%, C 16%; bends CH₅ON groups"}, {"frequency_cm-1": 1321, "symmetry": "Au", "allowed_in": "infrared", "gruneisen_parameter": 0.09, "slope_cm-1_per_GPa": 5.6, "kinetic_energy_and_motion": "H 76%; bends CH₅ON groups"}, {"frequency_cm-1": 1339, "symmetry": "Ag", "allowed_in": "Raman", "gruneisen_parameter": 0.14, "slope_cm-1_per_GPa": 8.9, "kinetic_energy_and_motion": "H 77%; bends CH₅ON groups"}, {"frequency_cm-1": 1349, "symmetry": "Au", "allowed_in": "infrared", "gruneisen_parameter": 0.1, "slope_cm-1_per_GPa": 6.2, "kinetic_energy_and_motion": "H 90%; bends CH₅ON groups"}, {"frequency_cm-1": 1356, "symmetry": "Ag", "allowed_in": "Raman", "gruneisen_parameter": 0.11, "slope_cm-1_per_GPa": 6.9, "kinetic_energy_and_motion": "H 91%; bends CH₅ON groups"}, {"frequency_cm-1": 1449, "symmetry": "Au", "allowed_in": "infrared", "gruneisen_parameter": 0.02, "slope_cm-1_per_GPa": 1.1, "kinetic_energy_and_motion": "H 88%; bends CH₅ON groups"}, {"frequency_cm-1": 1452, "symmetry": "Ag", "allowed_in": "Raman", "gruneisen_parameter": 0.01, "slope_cm-1_per_GPa": 0.7, "kinetic_energy_and_motion": "H 90%; bends CH₅ON groups"}, {"frequency_cm-1": 1473, "symmetry": "Au", "allowed_in": "infrared", "gruneisen_parameter": -0.01, "slope_cm-1_per_GPa": -0.7, "kinetic_energy_and_motion": "H 96%; bends CH₅ON groups"}, {"frequency_cm-1": 1475, "symmetry": "Au", "allowed_in": "infrared", "gruneisen_parameter": 0.04, "slope_cm-1_per_GPa": 2.6, "kinetic_energy_and_motion": "H 96%; bends CH₅ON groups"}, {"frequency_cm-1": 1482, "symmetry": "Ag", "allowed_in": "Raman", "gruneisen_parameter": 0.04, "slope_cm-1_per_GPa": 2.9, "kinetic_energy_and_motion": "H 96%; bends CH₅ON groups"}, {"frequency_cm-1": 1486, "symmetry": "Ag", "allowed_in": "Raman", "gruneisen_parameter": 0.02, "slope_cm-1_per_GPa": 1.3, "kinetic_energy_and_motion": "H 96%; bends CH₅ON groups"}, {"frequency_cm-1": 1580, "symmetry": "Ag", "allowed_in": "Raman", "gruneisen_parameter": -0.04, "slope_cm-1_per_GPa": -2.6, "kinetic_energy_and_motion": "H 94%; bends CH₅ON groups"}, {"frequency_cm-1": 1583, "symmetry": "Au", "allowed_in": "infrared", "gruneisen_parameter": -0.04, "slope_cm-1_per_GPa": -2.6, "kinetic_energy_and_motion": "H 94%; bends CH₅ON groups"}, {"frequency_cm-1": 3011, "symmetry": "Au", "allowed_in": "infrared", "gruneisen_parameter": 0.08, "slope_cm-1_per_GPa": 10.8, "kinetic_energy_and_motion": "H 98%; stretches C–H symmetrically"}, {"frequency_cm-1": 3020, "symmetry": "Ag", "allowed_in": "Raman", "gruneisen_parameter": 0.09, "slope_cm-1_per_GPa": 12.4, "kinetic_energy_and_motion": "H 98%; stretches C–H symmetrically"}, {"frequency_cm-1": 3105, "symmetry": "Ag", "allowed_in": "Raman", "gruneisen_parameter": 0.1, "slope_cm-1_per_GPa": 14.5, "kinetic_energy_and_motion": "H 90%; stretches C–H antisymmetrically"}, {"frequency_cm-1": 3107, "symmetry": "Au", "allowed_in": "infrared", "gruneisen_parameter": 0.11, "slope_cm-1_per_GPa": 15.4, "kinetic_energy_and_motion": "H 90%; stretches C–H antisymmetrically"}, {"frequency_cm-1": 3127, "symmetry": "Au", "allowed_in": "infrared", "gruneisen_parameter": 0.08, "slope_cm-1_per_GPa": 11.2, "kinetic_energy_and_motion": "H 90%; stretches C–H antisymmetrically"}, {"frequency_cm-1": 3128, "symmetry": "Ag", "allowed_in": "Raman", "gruneisen_parameter": 0.08, "slope_cm-1_per_GPa": 11.4, "kinetic_energy_and_motion": "H 90%; stretches C–H antisymmetrically"}, {"frequency_cm-1": 3301, "symmetry": "Ag", "allowed_in": "Raman", "gruneisen_parameter": -0.02, "slope_cm-1_per_GPa": -2.9, "kinetic_energy_and_motion": "H 96%; stretches N–H symmetrically"}, {"frequency_cm-1": 3302, "symmetry": "Au", "allowed_in": "infrared", "gruneisen_parameter": -0.02, "slope_cm-1_per_GPa": -2.9, "kinetic_energy_and_motion": "H 96%; stretches N–H symmetrically"}, {"frequency_cm-1": 3382, "symmetry": "Au", "allowed_in": "infrared", "gruneisen_parameter": -0.02, "slope_cm-1_per_GPa": -3.1, "kinetic_energy_and_motion": "H 91%; stretches N–H antisymmetrically"}, {"frequency_cm-1": 3382, "symmetry": "Ag", "allowed_in": "Raman", "gruneisen_parameter": -0.02, "slope_cm-1_per_GPa": -3.4, "kinetic_energy_and_motion": "H 91%; stretches N–H antisymmetrically"}], "bulk_modulus_GPa": 21, "percent_change_of_axes_for_1_percent_of_volume": {"a": 0.35, "b": 0.31, "c": 0.32}}, "structure": {"cell": {"a": 3.737, "b": 5.561, "c": 8.627, "alpha": 99.93, "beta": 98.71, "gamma": 90.98}, "sites": [["N", "2i", 0.0082, 0.1938, 0.8265], ["H", "2i", 0.0156, 0.6238, 0.1314], ["H", "2i", 0.1035, 0.2311, 0.5422], ["H", "2i", 0.1828, 0.5333, 0.3853], ["H", "2i", 0.2594, 0.1741, 0.7922], ["H", "2i", 0.3655, 0.7871, 0.537], ["Cu", "1a", 0, 0, 0], ["C", "2i", 0.1669, 0.7284, 0.4301], ["O", "2i", 0.2524, 0.8676, 0.3142], ["Cl", "2i", 0.4593, 0.2768, 0.1359]], "relaxed_in": "r²SCAN+rVV10", "starting_structure": "a measured one from the Crystallography Open Database"}, "ground_state": {"method": "r²SCAN+rVV10", "program": "dft", "energy_above_hull_meV_per_atom": 370, "magnetic_order": "antiferromagnetic"}, "notes_on_the_results": {"notes": ["A separate calculation of its harmonic spectrum, by frozen waves, found no imaginary mode at its own wavevectors."]}, "run_times": {"this_property": ["r²SCAN+rVV10 relaxation in a fixed cell, 11 runs (38 atoms, 120 k-points, spin-polarised): from 22 s (1 step) to 76 s (8 steps) on 16 vCPUs (AMD EPYC), summing to 9.5 min.", "r²SCAN+rVV10 finite-difference Γ-point phonons with their ground state, 3 runs (38 atoms, 48 k-points, spin-polarised): 14 to 26 min each on 16 vCPUs (Intel Xeon), summing to 55 min.", "Together these used 17 vCPU-hours."]}}